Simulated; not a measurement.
{"formula": "Ba6Mg7F26", "space_group": "Immm", "property": "phonon spectrum", "method": {"name": "harmonic phonons by finite displacements in r²SCAN", "program": "The DFT code for the forces and phonopy 4.13 for the interpolation, with our own scripts for the force constants and sums", "known_error": "In our tests of r²SCAN on insulators without moments, the highest optical frequency at Γ, without any longitudinal shift, was typically 1.3% from the measured one (91 crystals) and the entropy at 298 K 1.2% (62), with nine in ten within about 6 and 4%, but one soft polar mode was 30% too low."}, "notes": ["The force constants are from frozen waves at 5 distinct wavevectors, on a superlattice that is at least 11 Å across.", "The LO–TO splitting is from Born charges and ε∞ found by perturbation theory with r²SCAN.", "The optical frequencies at Γ are without the shift of the longitudinal modes.", "The sums over the modes are given whether or not the crystal survives to each temperature, and leave out anharmonicity and thermal expansion.", "An instability between the calculated wavevectors could be missed, as could a weak one to a uniform strain.", "The Debye temperature is that of a Debye spectrum with the same mean frequency, and can lie far from the usual one, which rests on the sound waves.", "The dispersion's lines are in the reciprocal axes of the conventional cell, and run from Γ up to the wave that doubles the primitive cell. A point with * is interpolated, which is least sure for the lowest branches, and can make a real mode imaginary. At ζ = 0 the longitudinal modes have their shift for that direction. Only the lowest and the highest modes are listed, and … stands for the rest.", "Wavevectors q are in the reciprocal axes of the conventional cell.", "The remaining notes are on the crystal's structure and ground state.", "The gap of a halide in r²SCAN is typically 25 to 35% too narrow, by our tests."], "caution": "Some of these results are doubtful; see the notes after them.", "values": {"has_imaginary_modes": null, "highest_frequency_cm-1": 583, "optical_frequencies_at_gamma_cm-1": [9, 47, 60, 66, 67, 70, 71, 71, 72, 81, 85, 93, 94, 96, 97, 99, 100, 101, 114, 117, 117, 123, 123, 126, 130, 131, 140, 150, 156, 158, 163, 165, 166, 173, 174, 179, 186, 189, 194, 194, 197, 197, 202, 204, 209, 209, 216, 216, 217, 218, 220, 222, 233, 236, 236, 240, 243, 247, 255, 258, 266, 270, 274, 275, 276, 278, 285, 292, 293, 294, 294, 301, 304, 306, 311, 321, 323, 325, 330, 336, 336, 337, 338, 346, 347, 351, 379, 379, 386, 394, 397, 407, 412, 422, 427, 432, 434, 447, 451, 464, 464, 469, 472, 475, 476, 476, 482, 495, 513, 516, 519, 520, 536, 554], "highest_longitudinal_frequency_at_gamma_cm-1": 583, "frequencies_at_zone_boundary_cm-1": {"q = (0, 0, 1)": [30, 38, 53, 56, 56, 60, 61, 66, 70, 75, 76, 77, 78, 82, 88, 93, 94, 96, 101, 101, 111, 114, 114, 119, 120, 121, 121, 127, 143, 149, 150, 153, 156, 161, 162, 164, 165, 173, 179, 184, 189, 191, 191, 196, 200, 203, 205, 206, 211, 214, 216, 219, 223, 226, 227, 229, 233, 236, 246, 248, 249, 251, 265, 268, 269, 272, 275, 278, 279, 290, 293, 295, 298, 298, 308, 311, 318, 322, 325, 326, 326, 330, 332, 332, 336, 336, 339, 351, 368, 378, 380, 386, 391, 399, 407, 419, 422, 427, 432, 441, 447, 451, 466, 468, 472, 473, 476, 476, 479, 491, 495, 510, 511, 520, 530, 543, 581], "q = (0, 1/2, 1/2)": [31, 32, 45, 47, 57, 61, 62, 62, 70, 75, 77, 78, 85, 87, 87, 93, 94, 96, 101, 104, 104, 108, 109, 119, 123, 124, 127, 136, 136, 142, 148, 157, 157, 160, 161, 162, 167, 172, 175, 180, 191, 191, 197, 198, 198, 201, 202, 208, 213, 213, 216, 218, 221, 226, 227, 235, 237, 242, 242, 242, 249, 257, 260, 266, 271, 272, 279, 281, 288, 289, 290, 294, 300, 303, 304, 308, 314, 317, 325, 326, 327, 328, 328, 328, 336, 341, 350, 353, 356, 371, 382, 384, 388, 406, 411, 421, 422, 425, 427, 439, 443, 449, 465, 467, 473, 478, 478, 482, 483, 494, 504, 506, 511, 519, 521, 559, 568], "q = (1/2, 1/2, 0)": [50, 55, 57, 67, 69, 70, 71, 77, 78, 78, 82, 84, 88, 89, 90, 99, 100, 102, 111, 114, 122, 123, 123, 125, 126, 132, 137, 138, 142, 145, 146, 147, 161, 162, 169, 171, 175, 178, 178, 179, 189, 190, 194, 197, 198, 198, 205, 209, 210, 217, 222, 226, 227, 227, 232, 235, 240, 243, 251, 253, 254, 255, 263, 266, 269, 270, 276, 281, 283, 285, 285, 290, 291, 299, 301, 302, 310, 311, 313, 320, 323, 334, 341, 343, 348, 353, 353, 354, 357, 366, 373, 376, 388, 410, 413, 420, 421, 432, 440, 444, 451, 456, 459, 466, 467, 467, 471, 483, 486, 489, 494, 500, 514, 528, 532, 539, 541], "q = (1/2, 0, 1/2)": [51, 61, 62, 65, 67, 68, 70, 70, 74, 79, 80, 85, 86, 88, 90, 97, 99, 104, 106, 107, 117, 120, 123, 126, 127, 134, 135, 141, 144, 147, 151, 152, 160, 164, 165, 174, 174, 179, 179, 188, 190, 192, 193, 194, 194, 206, 207, 208, 214, 219, 221, 222, 226, 231, 235, 236, 238, 241, 249, 249, 251, 263, 263, 265, 268, 271, 273, 275, 275, 282, 285, 287, 289, 295, 301, 303, 312, 314, 318, 319, 322, 326, 339, 344, 347, 352, 357, 361, 365, 368, 380, 389, 390, 402, 408, 417, 420, 423, 432, 434, 445, 462, 463, 470, 473, 474, 475, 480, 483, 493, 493, 500, 513, 528, 528, 532, 551]}, "dispersion_cm-1": {"(ζ, 0, 0)": {"ζ = 0": [0, 0, 0, 9, 47, 60, 66, 67, 70, 71, 72, 81, 81, 85, 93, 94, 96, "…", 519, 520, 536, 549, 554], "ζ = 1/2*": [48, 50, 66, 66, 66, 68, 69, 74, 78, 78, 80, 83, 86, 91, 91, 99, "…", 504, 528, 532, 542, 542], "ζ = 1": [30, 38, 53, 56, 56, 60, 61, 66, 71, 75, 76, 77, 78, 82, 88, "…", 511, 520, 530, 543, 581]}, "(0, ζ, 0)": {"ζ = 0": [0, 0, 0, 9, 47, 60, 66, 67, 71, 71, 71, 72, 81, 93, 94, 96, 97, 99, "…", 516, 520, 536, 554, 558], "ζ = 1/2*": [29, 34, 38, 46, 55, 61, 67, 68, 69, 74, 74, 75, 81, 84, 89, "…", 513, 520, 533, 551, 566], "ζ = 1": [30, 38, 53, 56, 56, 60, 61, 66, 71, 75, 76, 77, 78, 82, 88, "…", 511, 520, 530, 543, 581]}, "(0, 0, ζ)": {"ζ = 0": [0, 0, 0, 9, 47, 60, 66, 67, 70, 71, 72, 73, 81, 85, 93, 94, 96, "…", 517, 519, 520, 554, 583], "ζ = 1/2*": [23, 32, 42, 45, 51, 54, 56, 66, 70, 70, 72, 81, 81, 82, 84, 94, "…", 512, 520, 521, 551, 582], "ζ = 1": [30, 38, 53, 56, 56, 60, 61, 66, 71, 75, 76, 77, 78, 82, 88, "…", 511, 520, 530, 543, 581]}}, "density_of_states": {"bin_width_cm-1": 40, "percent_of_modes": [1, 8, 10, 9, 10, 11, 9, 10, 8, 4, 5, 7, 5, 3, 0]}, "mean_frequency_cm-1": 261, "mean_frequency_by_element_cm-1": {"Ba": 100, "Mg": 359, "F": 271}, "debye_temperature_of_the_mean_frequency_K": 500, "widest_gap_cm-1": 0, "zero_point_energy_meV_per_atom": 48.5, "vibrational_free_energy_meV_per_atom": {"50 K": 48, "100 K": 46, "200 K": 32, "298 K": 10, "600 K": -97, "1000 K": -298}, "vibrational_entropy_J_per_K_mol_atoms": {"50 K": 2.3, "100 K": 7.5, "200 K": 17.6, "298 K": 25.6, "600 K": 41.6, "1000 K": 54.0}, "isochoric_heat_capacity_J_per_K_mol_atoms": {"50 K": 4.5, "100 K": 10.8, "200 K": 18.3, "298 K": 21.4, "600 K": 23.9, "1000 K": 24.6}, "isochoric_specific_heat_at_298_K_J_per_g_K": 0.561, "mean_on_site_force_constant_N_per_m": {"Ba": 104, "Mg": 211, "F": 99}, "rms_displacement_along_one_axis_at_298_K_Å": null, "rms_displacement_along_one_axis_at_0_K_Å": null, "rms_displacement_by_axis_at_298_K_Å": null}, "structure": {"cell": {"a": 5.834, "b": 12.132, "c": 15.038}, "sites": [["Ba", "4i", 0, 0, 0.1468], ["Ba", "8l", 0, 0.2395, 0.351], ["Mg", "2b", 0, 0.5, 0.5], ["Mg", "4f", 0.2532, 0.5, 0], ["Mg", "4g", 0, 0.2323, 0], ["Mg", "4j", 0.5, 0, 0.2789], ["F", "4i", 0, 0, 0.4113], ["F", "4j", 0.5, 0, 0.1303], ["F", "4j", 0.5, 0, 0.4108], ["F", "8l", 0, 0.2193, 0.1274], ["F", "8n", 0.2507, 0.1123, 0], ["F", "8n", 0.2562, 0.3367, 0], ["F", "16o", 0.2322, 0.3865, 0.2421]], "relaxed_in": "r²SCAN", "starting_structure": "a calculated one from the Materials Project"}, "ground_state": {"method": "r²SCAN", "program": "dft", "energy_above_hull_meV_per_atom": 1, "magnetic_order": "none"}, "notes_on_the_results": {"notes": ["The mode of 9 cm⁻¹ at Γ is within the calculation's noise of zero, and so might be imaginary.", "The zone's boundary is listed only where a wave doubles the cell. The softest mode there has 54% of its kinetic energy on F and 45% on Ba. F moves furthest.", "The spectrum has no gap wider than 6 cm⁻¹.", "A mode at Γ or on the zone's boundary is too soft, beside the calculation's noise, to be sure of its frequency or that it's real, so the displacements are unsettled and may be far off, and the sums at 50 to 200 K are less sure than the rest."]}, "run_times": {"this_property": ["r²SCAN single point (39 atoms, 24 k-points): 55 s on 4 vCPUs (AMD EPYC).", "r²SCAN single point, 159 runs: from 13 s (39 atoms, 24 k-points) to 43 s (78 atoms, 12 k-points) on 16 vCPUs, summing to 72 min.", "r²SCAN DFPT permittivity and Born charges with their ground state (39 atoms, 24 k-points, further k-points of its own for the field's response): 16 s on 16 vCPUs (AMD EPYC).", "phonopy, phonon spectrum and thermal properties from given force constants (39 atoms): 13 s on 4 vCPUs (AMD EPYC).", "phonopy, phonon density of states from given force constants (39 atoms): 5 s on 4 vCPUs (AMD EPYC).", "phonopy, phonon dispersion from given force constants (39 atoms): 3 s on 4 vCPUs (AMD EPYC).", "Together these used 19 vCPU-hours."]}}